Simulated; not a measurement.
{"formula": "Cs2PbS2", "space_group": "P2_1/c", "property": "electric field gradients and quadrupole couplings", "method": {"name": "r²SCAN+rVV10", "program": "dft", "known_error": "In our tests on 74 crystals, 83 quadrupole couplings of various elements lay typically 10% from the measured ones, and within 25% four times in five, though small ones can be far off."}, "notes": ["The gradients are for atoms at rest. Vzz is the tensor's principal value of largest size. A coupling is the size of eQVzz/h, for the isotope's tabulated quadrupole moment Q (Stone, IAEA, INDC(NDS)-0833, 2021). A site's number counts its element's sites in the structure's order.", "Spin–orbit coupling is left out, which can move the gradients at and beside Pb. In our tests it moved some heavy elements' by next to nothing, and Bi's in Bi₂Se₃ by over half.", "We haven't compared a gradient at Pb with measurement, so the known error doesn't cover it.", "The remaining notes are on the crystal's structure and ground state.", "The gap in r²SCAN+rVV10 is typically 20 to 30% too narrow, by our tests.", "With spin–orbit coupling a gap in r²SCAN+rVV10 is usually too narrow, so it needn't be nearer the real one than the gap without."], "caution": "Some of these results are doubtful; see the notes after them.", "values": {"sites": {"Cs1": {"Vzz_1e21_V_per_m2": 6.45, "asymmetry": 0.8, "isotope": "133Cs", "quadrupole_coupling_size_MHz": 0.535, "highest_NQR_line_MHz": 0.107}, "Cs2": {"Vzz_1e21_V_per_m2": -8.84, "asymmetry": 0.83, "isotope": "133Cs", "quadrupole_coupling_size_MHz": 0.733, "highest_NQR_line_MHz": 0.146}, "Pb": {"Vzz_1e21_V_per_m2": 23.2, "asymmetry": 0.85}, "S1": {"Vzz_1e21_V_per_m2": 8.64, "asymmetry": 0.13, "Vzz_axis": "towards a neighbouring Pb", "isotope": "33S", "quadrupole_coupling_size_MHz": 14.5, "highest_NQR_line_MHz": 7.27}, "S2": {"Vzz_1e21_V_per_m2": -8.35, "asymmetry": 0.39, "Vzz_axis": "at 87° to its shortest bond (to Pb)", "isotope": "33S", "quadrupole_coupling_size_MHz": 14.0, "highest_NQR_line_MHz": 7.18}}}, "structure": {"cell": {"a": 10.095, "b": 8.684, "c": 8.986, "beta": 107.46}, "sites": [["Cs", "4e", 0.0566, 0.2137, 0.0326], ["Cs", "4e", 0.3162, 0.6459, 0.9748], ["Pb", "4e", 0.3563, 0.1274, 0.8843], ["S", "4e", 0.1391, 0.5454, 0.2526], ["S", "4e", 0.432, 0.4874, 0.6776]], "relaxed_in": "r²SCAN+rVV10", "starting_structure": "a calculated one from the Alexandria database"}, "ground_state": {"method": "r²SCAN+rVV10", "program": "dft", "energy_above_hull_meV_per_atom": 4, "magnetic_order": "none"}, "notes_on_the_results": {"notes": ["By Löwdin's projections, S1's p orbital along the axis of Vzz holds 1.42 electrons, and the two across it 1.66 each on average; S2's p orbital along the axis of Vzz holds 1.73 electrons, and the two across it 1.48 each on average. These counts move charge from anions to cations, so they compare only between sites with like neighbours, and to about 0.03 electron. In our tests such counts followed large changes of a gradient, but not always those of about 10%.", "Where the asymmetry is near 1, Vzz's sign and axis say little.", "The remaining notes are on the crystal's structure and ground state.", "The crystal's relaxation moved far from the starting structure."]}, "run_times": {"this_property": ["r²SCAN+rVV10 single point with electric field gradients (20 atoms, 60 k-points): 21 s on 16 vCPUs (AMD EPYC).", "r²SCAN+rVV10 single point (20 atoms, 60 k-points): 21 s on 16 vCPUs (AMD EPYC).", "Together these used 11 vCPU-minutes."]}}